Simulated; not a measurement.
{"formula": "CoTi2Te4", "space_group": "C2/m", "property": "magnetocrystalline anisotropy and orbital moments", "method": {"name": "r²SCAN with spin–orbit coupling, in the projected form, by second variation, summed by tetrahedra, without the spins' canting", "program": "dft", "known_error": "On 20 ferromagnetic metals in our tests, given their measured structures and orders, it had the measured easy direction for 16 and the anisotropy constant within a factor of two for 10, but another order can reverse its sign. r²SCAN has no unique form for spins that can tilt. On 60 random magnets with small cells, in the DFT code but with smearing, older PAW data and coarser k-meshes, the spin–orbit part in its multicollinear form, which we trust less, differed from the projected form's by a median of 21%, and had the other sign for 6."}, "notes": ["The anisotropy is for 0 K, and includes the dipolar energy. We haven't tested the orbital moments against measurements.", "An element's sites are numbered as they come in the structure.", "The remaining notes are on the crystal's structure and ground state.", "r²SCAN can give a metal moments that are too large, or that the real one lacks, and can choose the wrong order.", "r²SCAN puts the magnetic metals Cr, Fe and Co too low in energy beside many of their compounds, so this crystal's energy above the hull may be too high."], "caution": "Some of these results are doubtful; see the notes after them.", "structure": {"cell": {"a": 14.155, "b": 3.908, "c": 6.868, "beta": 118.91}, "sites": [["Co", "2a", 0, 0, 0], ["Ti", "4i", 0.2471, 0, 0.2811], ["Te", "4i", 0.1102, 0, 0.4504], ["Te", "4i", 0.3733, 0, 0.0379]], "relaxed_in": "r²SCAN", "starting_structure": "a calculated one from the Alexandria database"}, "values": {"anisotropy_constant_MJ_per_m3": 0.047, "anisotropy_energy_meV_per_magnetic_atom": 0.016, "easy_axis": "[−0.48 0 1]", "hard_axis": "[0.49 0 1]", "direction_is_clear_of_the_k_point_error": false, "spin_magnetisation_T": 0.21, "orbital_moments_μB": {"spins along [−0.48 0 1]": {"Co": 0.07, "Ti": -0.031, "Te1": 0.011, "Te2": 0.012}, "spins along b": {"Co": 0.078, "Ti": -0.007, "Te1": 0.01, "Te2": 0.013}}}, "ground_state": {"method": "r²SCAN", "program": "dft", "energy_above_hull_meV_per_atom": 71, "magnetic_order": "ferromagnetic"}, "notes_on_the_results": {"notes": ["Spin–orbit coupling is added to the collinear state by second variation. In r²SCAN the spin moments within atomic spheres are Co 1.65, Ti 0.67, Te1 −0.06, Te2 −0.05 μB. The magnetic atoms are taken to be those of Co and Ti.", "The easiest direction comes out as [−0.48 0 1]. Spins along b cost 0.0164 meV per magnetic atom more, and along [0.49 0 1], the hardest, 0.2250. The barrier between the first two is K = 0.047 MJ/m³, to within about 0.057 from the k-points and how they are summed. K is too near its error, so which direction is easier isn't settled.", "In meV per magnetic atom, the energy along b less that along [−0.48 0 1] is made of +0.058 from spin–orbit coupling in second variation with smearing, −0.039 from removing the smearing and −0.002 from the dipolar fields between the atoms (without a sample's shape). Half the change in each element's spin–orbit energy is Co −0.022, Ti +0.019, Te +0.053. That splits what two elements cause together equally between them, and would add up to the first part if second order were exact. The shares leave out what removing the smearing adds, so they are at best a rough guide to which element causes the anisotropy.", "Orbital moments are means over a site's atoms, projected on orthogonalised (Löwdin) atomic orbitals, in second variation, and positive where parallel to the atom's spin.", "The anisotropy field 2|K|/M would be 0.57 T and the hardness 1.16, but no field, magnetic hardness or energy product is given as a value, since K's sign isn't settled.", "The dipolar part is summed over the spin density of the run without spin–orbit coupling. It leaves out each atom's field on itself, taking an atom to be all the points that lie nearest to it.", "In its projected form, r²SCAN sees the spin density only along the direction that is being tested, so a tilt of the spins away from that direction has no exchange field. Symmetry lets the spins cant when they lie along some of these directions. The projected form leaves out the energy of that canting, which can exceed the whole anisotropy, and reverse its sign.", "The finest k-mesh has 2,160 points. The directions' energies are summed on it by tetrahedra, which have no smearing but converge more slowly with the k-mesh. The density, the spin and orbital moments and the elements' shares have a Gaussian smearing of 0.1 eV. The PAW data and the cutoff, of 561 eV, are the defaults of the DFT code."]}, "run_times": {"this_property": ["r²SCAN single point (7 atoms, 270 k-points, spin-polarised): 57 s on 4 vCPUs (Intel Xeon).", "NumPy and SciPy, dipolar sum over the spin density: 6 s on 4 vCPUs (Intel Xeon).", "r²SCAN single point with force-theorem magnetic anisotropy, continued from the converged state (7 atoms, 270 k-points, 2,160-point k-mesh for the non-self-consistent bands, spin-polarised): 7.1 min on 4 vCPUs (Intel Xeon).", "Together these used 33 vCPU-minutes."]}}